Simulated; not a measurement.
{"material": "amorphous SiO₂/largely crystalline HfO₂ with an oxide layer of 75% Ce and 25% Gd", "family": "dipole layers between amorphous silica and largely crystalline hafnia", "design": {"dopant": "Ce", "codopant": "Gd", "share": 25}, "added_cations_1e14_per_cm2": {"Ce": 5.44, "Gd": 1.81}, "method": "Learned potentials made this structure. NEP89 quenched the two films, and PET-MAD relaxed them, and then, with every mass set to 25 u, melted the middle of the stack at 5000 K, held it at 3200 K for 4.5 ps, cooled it to 1400 K in 9 ps and then to 100 K, and relaxed it. r²SCAN in VASP at 420 eV (PAW, Γ point, dipole correction) then relaxed it for up to 12 steps, towards 0.12 eV/Å. Atoms tagged 0 stayed where the potentials put them, and those tagged 2 moved as one body. A threshold shift is the vacuum step of a blank, which is the same stack with a layer of HfO₂, less this stack's. The learned potential is poor for open 4f shells, so it melted Y in place of Gd, and only the DFT relaxation tells the two apart. There Gd is trivalent, with its 4f electrons held in the core, so their levels are left out of the gap. Our DFT code has no PAW file of Eu, Gd or Yb with 4f in the core, so VASP calculated these cells. The undoped ones are our DFT code's.", "check_against_measurements": "This method missed its check: for six elements, differences between mean shifts were 0.32 V off, where 0.25 was allowed and predicting no change gives 0.44. That supports a large change's direction, and not its size. The other quantities are unchecked. No measured shift was compared for Ce. Measured with Gd alone, in other stacks: about −0.35 V from a cap of unknown dose, though +0.11 V without the gate's silicon overlayer (Caraveo-Frescas et al., Applied Physics Letters, 2012).", "limits": "There is no silicon channel, gate metal or fixed charge, and the layer was put at the interface by hand. The potentials have no explicit long-range electrostatics. PET-MAD's energies favour large dipoles more than r²SCAN's do, so it probably exaggerates differences between layers. The slab's free faces can set its gap. The melt's height is fixed by an assumed volume for each oxide, which the added thickness mostly repeats.", "note": "This is one small glass. Its step scatters from glass to glass by 0.6 to 1.2 V, depending on the layer, so only the mean of many is a prediction. A state's shares are of its weight inside VASP's PAW spheres, and another division would give other shares.", "zero_of_the_shifts": "The blank only adds HfO₂ to HfO₂, which should shift nothing, yet its vacuum step lies 0.26 ± 0.05 V from that of the stack with no layer, for an unknown cause. So the zero of these shifts is unsure by about that much, and those from the blank were mostly more negative than the measured ones.", "threshold_shift_of_all_cells_V": {"mean": -0.508, "standard_error": 0.065, "cells": 121, "mean_from_the_stack_with_no_layer": -0.233}, "r2SCAN": {"vacuum_step_hafnia_less_silica_eV": -1.291, "slab_gap_eV": 1.104, "highest_filled_state_shares": {"O": 0.92, "Si": 0.01, "Hf": 0.01, "Gd": 0.04, "Ce": 0.02}, "lowest_empty_state_shares": {"O": 0.01, "Si": 0.0, "Hf": 0.0, "Gd": 0.0, "Ce": 0.99}, "threshold_shift_V": -0.405, "largest_force_left_eV_per_angstrom": 0.199, "dopants": {"Ce": {"effective_coordination_number": 5.48, "oxygen_bond_angstrom": 2.265, "share_of_its_oxygens_on_Si": 0.29, "share_of_its_oxygens_on_Hf": 0.71}, "Gd": {"effective_coordination_number": 5.32, "oxygen_bond_angstrom": 2.282, "share_of_its_oxygens_on_Si": 0.42, "share_of_its_oxygens_on_Hf": 0.58}}, "Si_O_Si_bridges": 42, "oxygens_on_one_Si": 12, "O_O_bonds": 0}, "structure_from_the_learned_potentials": {"cell_angstrom": [10.5, 10.5, 30.0], "elements": "O O O O O Si Si O O O O O O O Si O O Si O O O Si Si Si Si O O Si O O O Si O Si O O O O O O O Si O O O Si O Si O O Si Si O O Si O Si O O Si Si O O O Si O Si O O Si O Si O O O O Hf Hf O Hf Hf O O O O O O O O Hf O O Hf Hf O Hf O Hf Hf O O O Hf O Hf Hf O Hf O Hf O O O O Hf O Hf Hf O Hf O Hf O Hf O O O O O O O O O O O O O O O Hf Hf Hf O O O O Gd O Gd Ce O O Ce Ce O O O Ce O O O Ce Ce O O O O", "tags": "00010000110000011110000101110100111110010010011010111110110100111001111021121221221111122221212221111121122211212212122211121112221211222121211211111111111111111111111", "positions_angstrom": [[8.595, 2.858, 5.466], [7.49, 2.323, 7.776], [4.572, 2.184, 8.06], [5.572, 7.36, 13.843], [8.938, 7.068, 8.717], [7.246, 3.088, 6.367], [4.482, 1.883, 6.471], [7.182, 4.684, 6.649], [8.675, 2.864, 14.545], [4.557, 3.395, 12.252], [0.291, 10.341, 8.13], [3.583, 8.041, 6.014], [9.866, 8.601, 6.424], [5.073, 6.066, 6.578], [10.054, 2.414, 6.068], [10.05, 4.651, 11.865], [1.901, 3.441, 12.044], [4.702, 1.572, 9.553], [5.906, 1.998, 10.574], [5.875, 2.416, 5.787], [7.478, 7.368, 6.616], [3.532, 6.531, 6.618], [8.811, 2.454, 8.698], [6.454, 6.851, 15.11], [6.568, 6.095, 7.152], [8.838, 3.703, 9.687], [2.51, 10.133, 10.777], [5.405, 1.98, 12.154], [2.935, 6.519, 8.138], [3.374, 4.803, 10.234], [10.207, 0.818, 5.73], [3.209, 9.513, 6.601], [1.509, 4.042, 15.112], [8.986, 8.447, 11.401], [3.01, 9.135, 13.204], [1.748, 0.739, 13.193], [8.966, 1.136, 9.578], [2.65, 5.409, 5.804], [6.499, 6.269, 8.773], [4.814, 10.462, 9.585], [4.184, 0.282, 6.226], [2.167, 3.931, 6.345], [1.073, 5.819, 9.96], [8.343, 9.506, 8.243], [10.048, 2.59, 7.678], [7.678, 6.784, 9.736], [6.613, 1.628, 13.186], [9.527, 10.202, 9.14], [7.833, 5.69, 10.873], [0.786, 3.398, 5.642], [3.247, 3.475, 11.228], [2.899, 0.023, 12.315], [9.864, 9.464, 10.516], [3.98, 8.057, 10.63], [0.494, 5.945, 11.483], [2.064, 4.099, 7.98], [3.598, 9.394, 9.777], [5.649, 6.966, 16.535], [1.741, 9.798, 6.006], [8.612, 4.332, 11.146], [8.673, 8.107, 7.448], [3.147, 9.31, 8.204], [9.984, 7.198, 11.58], [7.808, 7.893, 15.292], [8.8, 8.882, 14.398], [3.262, 2.797, 5.94], [2.335, 5.307, 9.05], [7.582, 8.136, 10.617], [7.7, 3.559, 12.178], [8.118, 2.282, 13.11], [8.494, 8.947, 12.835], [0.245, 10.005, 6.54], [3.838, 2.714, 24.468], [5.381, 4.768, 18.798], [7.415, 0.722, 18.482], [1.396, 2.713, 24.528], [6.296, 9.698, 19.26], [2.546, 4.462, 24.102], [9.046, 7.962, 22.514], [8.805, 1.108, 20.3], [10.457, 6.212, 23.004], [9.087, 9.717, 24.464], [5.043, 6.322, 20.866], [10.247, 6.252, 20.929], [2.57, 4.685, 18.796], [7.696, 9.791, 20.685], [5.004, 8.007, 18.809], [9.086, 2.716, 24.466], [6.645, 2.714, 24.521], [2.545, 0.962, 24.102], [6.326, 0.965, 22.703], [7.706, 2.882, 19.96], [7.792, 4.464, 24.095], [3.914, 4.718, 20.326], [1.396, 9.71, 24.527], [10.459, 2.714, 22.998], [9.048, 0.97, 22.51], [1.171, 5.901, 14.808], [3.587, 0.849, 20.361], [7.622, 8.25, 18.637], [2.602, 9.508, 16.685], [10.087, 2.66, 20.948], [2.545, 7.961, 24.104], [10.204, 9.637, 20.745], [9.652, 7.335, 16.801], [5.207, 6.214, 22.994], [6.322, 4.465, 22.704], [7.792, 7.963, 24.096], [10.27, 8.173, 14.704], [8.341, 4.365, 15.923], [3.798, 0.965, 22.516], [8.127, 5.916, 17.38], [6.646, 6.215, 24.519], [3.839, 9.717, 24.473], [8.861, 7.961, 20.375], [3.797, 7.968, 22.517], [1.108, 6.106, 19.306], [7.795, 0.965, 24.093], [1.074, 0.963, 22.712], [10.461, 9.712, 22.997], [3.648, 2.72, 17.198], [9.054, 4.382, 20.368], [10.385, 4.569, 18.938], [5.208, 2.714, 22.995], [10.278, 9.37, 16.964], [4.541, 2.746, 20.652], [2.916, 6.944, 14.857], [1.072, 4.465, 22.716], [1.398, 6.212, 24.534], [3.841, 6.214, 24.47], [2.362, 7.76, 18.824], [6.646, 9.715, 24.522], [10.168, 7.61, 18.82], [4.988, 9.671, 20.893], [9.043, 4.47, 22.511], [3.794, 4.468, 22.514], [9.087, 6.213, 24.475], [2.121, 1.313, 19.106], [1.074, 7.958, 22.715], [3.65, 7.938, 20.434], [5.207, 9.715, 22.998], [6.525, 6.463, 18.536], [4.841, 0.616, 18.808], [6.323, 7.965, 22.705], [1.089, 6.588, 16.84], [2.504, 6.205, 20.805], [3.455, 7.543, 16.92], [7.788, 6.106, 20.133], [0.622, 2.57, 13.516], [1.335, 9.873, 15.124], [9.775, 3.123, 16.914], [4.331, 0.776, 12.421], [3.796, 7.229, 12.692], [1.009, 9.793, 18.851], [10.001, 0.952, 18.713], [9.715, 5.748, 15.332], [1.567, 6.176, 12.692], [9.03, 1.216, 16.68], [0.786, 1.305, 15.738], [9.422, 1.595, 12.529], [7.105, 2.912, 16.788], [1.74, 2.991, 17.364], [5.842, 2.583, 18.35], [6.937, 5.345, 14.89], [3.357, 2.183, 10.238], [8.775, 10.375, 14.971], [2.48, 9.645, 20.552]]}, "structure_after_r2SCAN": {"cell_angstrom": [10.5, 10.5, 30.0], "elements": "O O O O O Si Si O O O O O O O Si O O Si O O O Si Si Si Si O O Si O O O Si O Si O O O O O O O Si O O O Si O Si O O Si Si O O Si O Si O O Si Si O O O Si O Si O O Si O Si O O O O Hf Hf O Hf Hf O O O O O O O O Hf O O Hf Hf O Hf O Hf Hf O O O Hf O Hf Hf O Hf O Hf O O O O Hf O Hf Hf O Hf O Hf O Hf O O O O O O O O O O O O O O O Hf Hf Hf O O O O Gd O Gd Ce O O Ce Ce O O O Ce O O O Ce Ce O O O O", "tags": "00010000110000011110000101110100111110010010011010111110110100111001111021121221221111122221212221111121122211212212122211121112221211222121211211111111111111111111111", "positions_angstrom": [[8.595, 2.858, 5.466], [7.49, 2.323, 7.776], [4.572, 2.184, 8.06], [5.709, 7.55, 13.743], [8.938, 7.068, 8.717], [7.246, 3.088, 6.367], [4.482, 1.883, 6.471], [7.182, 4.684, 6.649], [8.783, 2.985, 14.438], [4.644, 3.415, 12.227], [0.291, 10.341, 8.13], [3.583, 8.041, 6.014], [9.866, 8.601, 6.424], [5.073, 6.066, 6.578], [10.054, 2.414, 6.068], [10.08, 4.658, 11.833], [1.995, 3.57, 12.05], [4.74, 1.586, 9.546], [5.966, 2.003, 10.546], [5.875, 2.416, 5.787], [7.478, 7.368, 6.616], [3.532, 6.531, 6.618], [8.811, 2.454, 8.698], [6.595, 6.995, 14.985], [6.568, 6.095, 7.152], [8.844, 3.739, 9.646], [2.56, 10.14, 10.751], [5.487, 1.995, 12.132], [2.935, 6.519, 8.138], [3.424, 4.824, 10.199], [10.207, 0.818, 5.73], [3.209, 9.513, 6.601], [1.672, 4.145, 15.094], [8.98, 8.465, 11.375], [3.056, 9.173, 13.177], [1.827, 0.82, 13.104], [8.969, 1.139, 9.586], [2.65, 5.409, 5.804], [6.499, 6.269, 8.773], [4.854, 10.476, 9.562], [4.184, 0.282, 6.226], [2.167, 3.931, 6.345], [1.085, 5.839, 9.958], [8.343, 9.506, 8.243], [10.048, 2.59, 7.678], [7.678, 6.786, 9.73], [6.677, 1.636, 13.186], [9.527, 10.202, 9.14], [7.831, 5.705, 10.883], [0.786, 3.398, 5.642], [3.327, 3.517, 11.214], [2.974, 0.05, 12.27], [9.894, 9.448, 10.495], [4.055, 8.078, 10.594], [0.502, 5.98, 11.472], [2.064, 4.099, 7.98], [3.641, 9.413, 9.746], [5.798, 7.067, 16.411], [1.741, 9.798, 6.006], [8.632, 4.35, 11.11], [8.673, 8.107, 7.448], [3.147, 9.31, 8.204], [9.957, 7.203, 11.584], [7.917, 8.046, 15.227], [8.842, 9.079, 14.313], [3.262, 2.797, 5.94], [2.335, 5.307, 9.05], [7.575, 8.148, 10.596], [7.738, 3.516, 12.102], [8.186, 2.279, 13.072], [8.477, 9.052, 12.769], [0.245, 10.005, 6.54], [3.947, 2.911, 24.277], [5.507, 4.97, 18.637], [7.523, 0.904, 18.298], [1.505, 2.911, 24.337], [6.426, 9.889, 19.099], [2.654, 4.66, 23.912], [9.155, 8.16, 22.323], [8.91, 1.324, 20.141], [10.566, 6.409, 22.813], [9.195, 9.915, 24.273], [5.165, 6.521, 20.686], [10.371, 6.449, 20.752], [2.709, 4.915, 18.598], [7.82, 9.995, 20.51], [5.132, 8.187, 18.652], [9.195, 2.914, 24.276], [6.753, 2.912, 24.33], [2.654, 1.16, 23.911], [6.434, 1.162, 22.512], [7.85, 3.073, 19.759], [7.9, 4.662, 23.904], [4.045, 4.922, 20.147], [1.505, 9.908, 24.336], [10.568, 2.912, 22.807], [9.157, 1.168, 22.319], [1.322, 5.974, 14.736], [3.718, 1.047, 20.185], [7.735, 8.428, 18.494], [2.731, 9.622, 16.539], [10.201, 2.854, 20.77], [2.654, 8.159, 23.913], [10.335, 9.786, 20.561], [9.774, 7.501, 16.645], [5.316, 6.412, 22.803], [6.43, 4.662, 22.513], [7.901, 8.161, 23.905], [10.33, 8.399, 14.586], [8.485, 4.545, 15.776], [3.907, 1.162, 22.325], [8.264, 6.079, 17.217], [6.754, 6.413, 24.329], [3.947, 9.914, 24.283], [8.99, 8.151, 20.202], [3.906, 8.166, 22.326], [1.23, 6.298, 19.171], [7.904, 1.162, 23.903], [1.182, 1.161, 22.521], [10.57, 9.91, 22.806], [3.867, 2.929, 17.072], [9.173, 4.568, 20.196], [10.538, 4.749, 18.79], [5.316, 2.912, 22.804], [10.376, 9.54, 16.832], [4.64, 2.944, 20.448], [3.142, 6.9, 14.711], [1.18, 4.663, 22.526], [1.507, 6.41, 24.344], [3.95, 6.412, 24.28], [2.46, 7.952, 18.696], [6.755, 9.913, 24.331], [10.282, 7.768, 18.642], [5.108, 9.864, 20.714], [9.152, 4.668, 22.32], [3.903, 4.666, 22.323], [9.195, 6.411, 24.284], [2.262, 1.526, 18.921], [1.182, 8.156, 22.524], [3.772, 8.138, 20.269], [5.316, 9.913, 22.807], [6.658, 6.644, 18.39], [4.957, 0.787, 18.647], [6.432, 8.163, 22.514], [1.234, 6.81, 16.654], [2.637, 6.393, 20.641], [3.595, 7.645, 16.805], [7.931, 6.286, 19.953], [0.66, 2.652, 13.459], [1.424, 10.019, 15.013], [9.943, 3.345, 16.731], [4.414, 0.781, 12.388], [3.915, 7.272, 12.632], [1.131, 9.967, 18.685], [10.123, 1.145, 18.574], [9.868, 5.912, 15.171], [1.594, 6.258, 12.651], [9.088, 1.419, 16.602], [0.907, 1.452, 15.671], [9.482, 1.569, 12.494], [7.287, 3.114, 16.642], [1.838, 3.165, 17.278], [5.871, 2.778, 18.115], [7.1, 5.507, 14.7], [3.404, 2.195, 10.264], [8.759, 10.564, 14.887], [2.615, 9.856, 20.36]]}, "run_times": ["melt and quench of 2 cells with the learned potential PET-MAD, 64 runs (167 atoms): 2,707 to 6,148 s each on 4 vCPUs (AMD EPYC, Intel Xeon).", "r²SCAN relaxation in VASP, 127 runs (167 atoms): 1,610 to 22,745 s each on 16 vCPUs (AMD EPYC, Intel Xeon).", "HSE06 single point in VASP, 4 runs (167 atoms): 1,684 to 2,945 s each on 16 vCPUs (AMD EPYC, Intel Xeon).", "r²SCAN relaxation in VASP, with no result as it passed its time limit: 24,004 s on 16 vCPUs (Intel Xeon)."]}